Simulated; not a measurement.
{"formula": "BaSrPtO3", "space_group": "C2/m", "property": "large polarons", "method": {"name": "r²SCAN, by Fröhlich's model and Feynman's solution of it, from the band masses, the Born charges and the vibrations at Γ", "program": "dft", "known_error": "In our tests on six simple semiconductors and halides, the electrons' coupling lay within 20% of the value that follows from measurements in five (listed by Devreese, arXiv:cond-mat/0004497) and was half of it in CuCl (whose measured phonon we took from memory), and holes, edges of d or f bands and compounds of Pb, Bi or Po weren't tested."}, "notes": ["Spin–orbit coupling is left out. Where an edge is made of the levels of Pt, other than s levels, it can change that carrier's mass severalfold, and the other values change with the mass.", "Masses are in electron masses, at the polar phonons' energy from each band edge, and α is the Fröhlich coupling. The model leaves out short-range forces, which can trap a carrier whatever its α.", "Here k is in the reciprocal vectors of the cell that is given."], "caution": "Some of these results are doubtful; see the notes after them.", "values": {"electron_frohlich_coupling": 2.33, "electron_polaron_binding_meV": 98, "electron_polaron_mass_m_e": 1.0, "hole_frohlich_coupling": 3.52, "hole_polaron_binding_meV": 156, "hole_polaron_mass_m_e": null, "mean_longitudinal_polar_phonon_meV": 41}, "structure": {"cell": {"a": 13.577, "b": 4.006, "c": 7.556, "beta": 106.12}, "sites": [["Ba", "4i", 0.1444, 0, 0.0743], ["Sr", "4i", 0.148, 0, 0.5717], ["Pt", "4i", 0.4995, 0, 0.7456], ["O", "4i", 0.0007, 0, 0.712], ["O", "4i", 0.3406, 0, 0.6602], ["O", "4i", 0.3425, 0, 0.1814]], "relaxed_in": "r²SCAN", "starting_structure": "a calculated one from the Alexandria database"}, "ground_state": {"method": "r²SCAN", "program": "dft", "energy_above_hull_meV_per_atom": 6, "magnetic_order": "none"}, "notes_on_the_results": {"notes": ["ε∞ is 5.44 and ε₀ is 14.8, and 1/ε∞ − 1/ε₀, as a mean over directions, is 0.117. The longitudinal polar modes that screen most lie between 17 and 82 meV. One mean stands for them only roughly.", "Electrons, at the zone-boundary point k = (1, 0, 0): the conductivity mass is 0.42, and α uses ⟨√m⟩² = 1.0. Summed over the polar modes, α is 2.33, and with a mean phonon of 41 meV the length √(ħ/2mω) is 9.6 Å. The polaron is bound by 98.2 meV, and its mass is 1.0. With the band's anisotropy, the coupling adds to the polaron's mass, to first order, as α = 4.25 would in a round band. By direction and band, the masses run from about 0.15 to 12 or more, so one mass stands for them only roughly.", "Holes, at the zone-boundary point k = (0.5, 0.5, 0): the conductivity mass is 2.0, and α uses ⟨√m⟩² = 2.5. Summed over the polar modes, α is 3.52, and with a mean phonon of 42 meV the length √(ħ/2mω) is 6.0 Å. The polaron is bound by 156 meV, and its mass is 6.1. With the band's anisotropy, the coupling adds to the polaron's mass, to first order, as α = 4.90 would in a round band. By direction and band, the masses run from about 0.83 to 19 or more, so one mass stands for them only roughly. The band is no ellipsoid, and by a rough estimate its warping could change the polaron's mass by over a fifth. So the polaron's mass counts as no value.", "Each band within 0.12 eV of an edge is calculated out to 0.4 Å⁻¹ from it, and interpolated smoothly between the calculated directions. The conductivity mass is from the carriers' mean squared speed in those bands, by Boltzmann's weights. Their kT is set to two fifths of the phonons' energy, so that a parabolic band's current would be carried at that energy.", "For the coupling and the range of masses, a band is taken as a parabola in each direction, which understates α and the polaron's mass where it flattens further out. Where it doesn't reach the phonons' energy, the parabola is fitted where it comes nearest to that, and is rough. In the coupling, a split-off band counts by its Boltzmann factor at 300 K, or is left out if it's over 0.04 eV away and flat in some direction. A polaron's mass is the conductivity mass times the factor that Feynman's whole solution gives for the ellipsoid that best fits its band.", "With so narrow a calculated gap, ε∞ and a light band's mass can be far off, and the polarons' values with them.", "The remaining notes are on the crystal's structure and ground state.", "In our tests on compounds of Rh, Ir, Pd, Pt or Au with oxygen or a halogen, so narrow a gap in r²SCAN was typically 45 to 65% narrower than HSE06's, which may itself be too wide."]}, "run_times": {"this_property": ["r²SCAN DFPT Γ-point phonons, permittivity and Born charges with their ground state (12 atoms, 120 k-points, 810-point k-mesh for the density and further k-points of its own for the field's response): 72 s on 16 vCPUs (AMD EPYC).", "r²SCAN single point with band energies, 2 runs (12 atoms, 120 k-points): 11 s (bands at 189 k-points) and 17 s (bands at 105 k-points) on 16 vCPUs (Intel Xeon).", "r²SCAN single point with band energies, 3 runs (12 atoms, 120 k-points): from 21 s (bands at 5 k-points) to 23 s (bands at 10 k-points) on 4 vCPUs (Intel Xeon), summing to 65 s.", "r²SCAN single point with band energies, 22 runs (12 atoms, 120 k-points): from 12 s to 51 s (both of those: bands at 10 k-points) on 4 vCPUs (Intel Xeon), summing to 9.1 min.", "Together these used 67 vCPU-minutes."]}}